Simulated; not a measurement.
{"property": "core-level binding energies and their shifts (XPS)", "surface": "bare Ru(0001)", "species": "NF3 (nitrogen trifluoride), adsorbed whole. Its N is bonded to 1 Ru of the surface.", "structure_from": "r²SCAN+rVV10 in our DFT code relaxed it, after a search with a learned potential. It's the lowest structure found in which the adsorbate stays whole, but the search also met a lower product of a reaction. In that functional it lies at -0.63 eV from the clean slab and the free adsorbate.", "series": ["Core levels after adsorption of fluorinating gases on bare Ru(0001), changing the gas", "Core levels after adsorption of the compounds MF3 on bare Ru(0001), changing the central atom M", "Core levels after adsorption of NF3 on the close-packed faces of bare metals, changing the metal", "Core levels after adsorption of NF3 on the metals, nitrides and oxides that meet in selective deposition, changing the surface", "Core levels after adsorption of NF3 on Ru(0001), changing how the surface is ended"], "slab": "The slab was cut from the bulk crystal, with 4 atomic layers. The lowest 2 are held at the bulk's places. Here its cell has 64 Ru, N and 3 F in all, on 1.01 nm², which makes 0.99 of the added species per nm².", "definition": "A binding energy is the energy that takes one electron out of that atom's core shell, with the other electrons relaxed and the nuclei held, as in the main line of an X-ray photoelectron spectrum (XPS). It counts from the Fermi level. For a shift from a gas, the clean face's work function is added. A shift is this line less the other, so that a positive one is a higher binding energy. Its initial-state part is the change in the depth of the shell's Kohn–Sham level without a hole, and its final-state part is the rest, which is negative where the hole is better screened. Satellites, multiplets and vibrations are left out.", "method": "Plane-wave PAW DFT in VASP 6.6.1, in r²SCAN, RPBE and PBEsol, all on that one structure, with a cutoff of 450 eV, real-space projectors, Gaussian smearing of 0.15 eV, a shifted 3×3 mesh, and the Coulomb kernel cut off across the vacuum. The PAW files are Ru, N_GW and F. Each energy is the difference of two self-consistent total energies, with and without the hole (ΔSCF). The hole is spherical and has no spin, and the rest of the core is frozen. The runs have no spin. The electron goes to the Fermi level. Our own classical correction, for a charge and its mirror image with the calculated dipole, takes out the repulsion of the hole's periodic images. Charges are Bader's, from critic2, and count the hole's own. They're only a rough guide to a shift, since a hole makes its atom's basin swell, and the border between two atoms of one element moves easily. So a species' gain of Bader electrons overstates what the hole draws from the slab, most of all where its atom is bonded to the surface. A bond here is a distance within about 0.4 Å of the sum of two covalent radii.", "scale": "The calculation gives only differences, so each functional is made to match one measured line of each element, which no shift depends on: N 1s at 405.52 eV in NH3 gas (as given by Jana and Herbert, 2023); F 1s at 694.31 eV in HF gas (as given by Beach, 1985); Ru 3d5/2 at 280 eV from the Fermi level in ruthenium (as given by the X-Ray Data Booklet).", "known_errors": "Our lab check was on faces of metals, clean and with atoms or small molecules. r²SCAN missed 19 measured shifts of the substrate's own top atoms by 0.07 eV on average, or 20% of their mean size (RPBE by 0.06 eV and PBEsol by 0.06 eV), and by 0.1 at most, and had the right sign in 15 of the 15 of 0.2 eV or more. It missed 34 binding energies by 0.20 eV on average, or 0.05% (RPBE by 0.26 eV and PBEsol by 0.27 eV), and by 0.7 at most. In a change of those from one species or surface to another it missed by 0.29 eV, or 23% of the changes' mean size. That met our own marks. It had no case like this one, with such a species on this sort of substrate, so these values' errors may be larger. On the molecules by which we chose the PAW files, r²SCAN's shifts differed on average from those of all-electron PySCF, whose whole core relaxes, by 0.04 eV for N (1%; 8 molecules; 0.02 eV in the final-state part alone), 0.03 eV for F (3%; 8 molecules; 0.01 eV in the final-state part alone) and 0.34 eV for Ru (5%; 3 molecules; 0.07 eV in the final-state part alone). In tests on Al, Cu or Ru, a line moved by 0.02 eV on average and 0.07 at most with the holes twice as far apart, at the same coverage (6 holes, in PBEsol); by 0.01 eV on average and 0.02 at most with a finer k-mesh (6 holes, in PBEsol); by 0.04 eV on average and 0.14 at most with a cutoff of 600 eV and exact projectors (6 holes, in r²SCAN). At the top of a tall species the holes' distance moved one by 0.11 eV. No thicker slab of a metal was tested. No shift of a surface species from a free molecule was checked against measurements, and such a one also has the error of the face's vacuum level. The lines are for this coverage, and include the field of the species in the other cells. In three PBEsol tests outside metals, a quarter of the coverage moved a line by 0.14 to 0.37 eV, or 14 to 27% of the species' change to the vacuum level. A line also depends on its structure: bonds 0.02 Å shorter moved one molecule's Hf 4f by 0.22 eV.", "substrate": {"about": "Its own lines are of a hole in a supercell of 96 atoms of the bulk crystal, at the slab's calculated lattice. The scales' crystals have lattices of their own, so even a pure metal's line can differ a little from the one that sets its scale.", "binding_energy_eV": {"Ru 3d5/2": {"r²SCAN": 279.99, "RPBE": 280.0, "PBEsol": 279.99}}, "clean_face's_work_function_eV": {"r²SCAN": 5.05, "RPBE": 4.87, "PBEsol": 5.17}, "work_function_with_the_species_in_r²SCAN_eV": 5.0}, "lines": [{"line": "N 1s", "atom": "N1", "which_is": "N in NF3, bonded to 3 F, and to Ru of the surface", "atoms_like_it_with_itself": 1, "bond_lengths_ang": {"F": [1.41, 1.41, 1.41], "surface Ru": [2.04]}, "height_over_the_clean_face's_outermost_heavy_atom_ang": 2.2, "binding_energy_eV": {"r²SCAN": 404.51, "RPBE": 404.2, "PBEsol": 404.38}, "shifts": [{"from": "free NF3's N bonded to 3 F", "eV": {"r²SCAN": -4.65, "RPBE": -4.81, "PBEsol": -4.57}, "initial-state_part_in_r²SCAN_eV": 1.1, "final-state_part_in_r²SCAN_eV": -5.75}], "in_r²SCAN": {"bader_charge_without_and_with_the_hole_e": [0.68, 0.25], "species'_gain_of_bader_electrons_with_the_hole": 1.08, "correction_for_the_hole's_images_already_included_eV": 0.0}}, {"line": "F 1s", "atom": "F2", "which_is": "F in NF3, bonded to N", "atoms_like_it_with_itself": 3, "bond_lengths_ang": {"N": [1.41]}, "height_over_the_clean_face's_outermost_heavy_atom_ang": 2.8, "binding_energy_eV": {"r²SCAN": 685.5, "RPBE": 685.4, "PBEsol": 685.46}, "shifts": [{"from": "free NF3's F bonded to N", "eV": {"r²SCAN": -4.25, "RPBE": -4.33, "PBEsol": -4.14}, "initial-state_part_in_r²SCAN_eV": 0.27, "final-state_part_in_r²SCAN_eV": -4.52}], "in_r²SCAN": {"bader_charge_without_and_with_the_hole_e": [-0.3, 0.11], "species'_gain_of_bader_electrons_with_the_hole": 0.81, "correction_for_the_hole's_images_already_included_eV": -0.01}}, {"line": "Ru 3d5/2", "atom": "Ru3", "which_is": "surface Ru bonded to 9 Ru, and to N of the species", "atoms_like_it_with_itself": 1, "bond_lengths_ang": {"Ru": "2.67 to 2.73", "species N": [2.04]}, "height_over_the_clean_face's_outermost_heavy_atom_ang": 0.1, "binding_energy_eV": {"r²SCAN": 279.81, "RPBE": 279.81, "PBEsol": 279.84}, "shifts": [{"from": "the substrate's own line", "eV": {"r²SCAN": -0.18, "RPBE": -0.18, "PBEsol": -0.16}, "initial-state_part_in_r²SCAN_eV": -0.22, "final-state_part_in_r²SCAN_eV": 0.04}], "in_r²SCAN": {"bader_charge_without_and_with_the_hole_e": [0.07, -0.21], "correction_for_the_hole's_images_already_included_eV": 0.0}}], "agreement_of_the_functionals": {"shifts_whose_sign_they_agree_on": 3, "shifts_whose_sign_they_disagree_on": 0, "their_mean_span": "0.15 eV, or 5% of the shifts' mean size"}, "clean_face's_top_atoms'_binding_energies_in_r²SCAN_eV": ["Ru bonded to 9 Ru, 0.0 Å deep: 279.65", "Ru bonded to 12 Ru, 2.0 Å deep: 280.16"], "structure": {"about": "In Å, with z along the outward normal. The atoms with lines are numbered, and the rest of the species and the slab's nearest atoms follow.", "cell_ang": [[10.788, 0.0, 0.0], [-5.394, 9.343, 0.0], [0.0, 0.0, 20.0]], "atoms": ["N1 0.00 0.00 0.00", "F2 -1.03 -0.71 0.66", "Ru3 0.00 0.01 -2.04", "F -0.10 1.24 0.67", "F 1.13 -0.54 0.66", "Ru -1.35 0.78 -4.21", "Ru 0.00 -1.55 -4.21", "Ru 1.35 0.78 -4.21", "Ru -1.37 2.36 -2.17", "Ru 2.72 0.01 -2.17", "Ru -2.73 0.01 -2.17", "Ru 1.35 -2.35 -2.17", "Ru 1.36 2.36 -2.16", "Ru -1.36 -2.36 -2.16"]}, "run_times": ["the ground state of a slab in VASP, in PBEsol and then RPBE and then r²SCAN (68 atoms): 1,697 s on 16 vCPUs (AMD EPYC).", "a core hole of a slab in VASP, in PBEsol and then RPBE and then r²SCAN, 3 runs (68 atoms): 1,578 to 2,743 s each on 16 vCPUs (AMD EPYC)."]}